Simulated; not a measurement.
{"formula": "Li2CuAsO4", "space_group": "Pmn2_1", "property": "band gap", "method": {"name": "HSE06, without phonons or spin–orbit coupling, but for the values that name the coupling", "program": "dft", "known_error": "In our tests on 80 compounds of Cu or Ag, HSE06 missed the measured gap by 0.35 eV on average, and was usually too narrow."}, "notes": ["Coordinates of k are in the reciprocal axes of the conventional cell.", "The remaining notes are on the crystal's structure and ground state.", "r²SCAN binds monovalent Cu in oxides too weakly against divalent Cu and the metal, by about 0.1 eV for each Cu atom in our test against measurement. So it makes Cu₂O unstable against CuO and Cu, though the real one is stable."], "values": {"band_gap_eV": 2.52, "gap_type": "indirect", "valence_top_at": "zone-boundary point k = (0.5, 0.5, 0.5)", "conduction_bottom_at": "Γ", "least_direct_gap_eV": 2.82, "least_direct_gap_at": "Γ", "band_gap_with_spin_orbit_eV": 2.49}, "structure": {"cell": {"a": 6.363, "b": 5.374, "c": 5.088}, "sites": [["Li", "4b", 0.2498, 0.172, 0], ["Cu", "2a", 0, 0.2925, 0.4942], ["As", "2a", 0, 0.6728, 0.0066], ["O", "2a", 0, 0.3715, 0.9073], ["O", "2a", 0, 0.6904, 0.3383], ["O", "4b", 0.2149, 0.8241, 0.8855]], "relaxed_in": "r²SCAN", "starting_structure": "a calculated one from the Alexandria database"}, "ground_state": {"method": "r²SCAN", "program": "dft", "energy_above_hull_meV_per_atom": 52, "band_gap_eV": 0.98, "magnetic_order": "none"}, "notes_on_the_results": {"notes": ["The gap with spin–orbit coupling is HSE06's, less the 0.03 eV that the coupling takes from the gap in r²SCAN on this structure."]}, "run_times": {"this_property": ["HSE06 single point with band energies (16 atoms, 108 k-points, bands at 6 k-points): 34 s on 16 vCPUs (Intel Xeon).", "r²SCAN+SOC single point with band energies (16 atoms, 96 k-points, with a search for the band edges over many further k-points): 33 s on 16 vCPUs (Intel Xeon).", "Together these used 18 vCPU-minutes.", "Of these, the runs added for a study of the band edges with spin–orbit coupling (methods run: r²SCAN+SOC) used 8.8 vCPU-minutes.", "A calculation may also rest on runs that weren't added for it."]}}